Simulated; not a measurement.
{"formula": "Y2Sc6Zr", "space_group": "P6/mmm", "property": "electric field gradients and quadrupole couplings", "method": {"name": "r²SCAN", "program": "dft", "known_error": "These runs use the DFT code's usual PAW data, as the ground state did."}, "notes": ["The gradients are for atoms at rest. Vzz is the tensor's principal value of largest size. A coupling is the size of eQVzz/h, for the isotope's tabulated quadrupole moment Q (Stone, IAEA, INDC(NDS)-0833, 2021)."], "caution": "Some of these results are doubtful; see the notes after them.", "values": {"sites": {"Y": {"Vzz_1e21_V_per_m2": 6.9, "asymmetry": 0.48}, "Sc": {"Vzz_1e21_V_per_m2": 2.06, "asymmetry": 0.24, "Vzz_axis": "at right angles to c", "isotope": "45Sc", "quadrupole_coupling_size_MHz": 10.9, "highest_NQR_line_MHz": 2.33}, "Zr": {"Vzz_1e21_V_per_m2": -6.91, "asymmetry": 0.2, "isotope": "91Zr", "quadrupole_coupling_size_MHz": 29.4, "highest_NQR_line_MHz": 8.75}}}, "structure": {"cell": {"a": 9.14, "c": 3.25}, "sites": [["Y", "2c", "1/3", "2/3", 0], ["Sc", "6k", 0.3241, 0, 0.5], ["Zr", "1a", 0, 0, 0]], "relaxed_in": "r²SCAN", "starting_structure": "a calculated one from the Alexandria database"}, "ground_state": {"method": "r²SCAN", "program": "dft", "energy_above_hull_meV_per_atom": 91, "magnetic_order": "antiferromagnetic", "kind_of_order_is_decided_in_this_method": false}, "notes_on_the_results": {"notes": ["At Y and Zr, a coarser mesh of k-points may change the gradient by up to a quarter, or by 0.04 × 10²¹ V/m² where it is small.", "The gradients are those of the magnetic state, whose order, uneven filling of the orbitals or slight distortion can give a site a gradient or an asymmetry that the structure's symmetry forbids. Where it makes a site's atoms differ, the largest is given. Vzz runs from +1.59 to +2.06 at Sc. An NQR line leaves out the hyperfine field of that order, which would split it.", "The remaining notes are on the crystal's structure and ground state.", "The magnetic order is undecided, since the lowest states are too close to rank with confidence. DFT often gives a metal weak moments that the real one lacks, so this one's may not be real.", "In its magnetic order, a distortion strains the crystal by up to 0.7%, which is averaged out in the structure that is given."]}, "run_times": {"this_property": ["r²SCAN single point with electric field gradients (18 atoms, 390 k-points, spin-polarised): 2.1 min on 16 vCPUs (Intel Xeon).", "r²SCAN single point with electric field gradients on a coarser k-mesh as a check (18 atoms, 192 k-points, spin-polarised): 2.5 min on 16 vCPUs (Intel Xeon).", "Together these used 73 vCPU-minutes."]}}